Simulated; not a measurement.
{"formula": "RhSi3As2", "space_group": "P1", "property": "refractive index and optical absorption", "method": {"name": "r²SCAN by independent particles, moved to HSE06's gap, without excitons, local fields, phonons or spin–orbit coupling", "program": "dft", "known_error": "In our tests on 54 crystals with direct gaps over 1.2 eV, it missed the refractive index measured below the gap by 3% on average, while Abbe numbers were about a quarter too high, and absorption near the edge was often only half the measured."}, "notes": ["The onsets share the error of HSE06's gap. In our tests on 13 compounds of Ru, Rh or Os without moments, to which it gave under 2.3 eV, HSE06's gap was always wider than the measured one, by 0.35 eV on average.", "Coordinates of k are in the reciprocal axes of the conventional cell."], "structure": {"cell": {"a": 5.244, "b": 5.693, "c": 7.748, "alpha": 95.5, "beta": 92.98, "gamma": 109.57}, "sites": [["Rh", "1a", 0, 0, 0], ["Rh", "1a", 0.1199, 0.2447, 0.3812], ["Si", "1a", 0.1827, 0.7357, 0.8247], ["Si", "1a", 0.3384, 0.0161, 0.2134], ["Si", "1a", 0.4621, 0.2827, 0.6188], ["Si", "1a", 0.7131, 0.6145, 0.0749], ["Si", "1a", 0.7811, 0.2516, 0.1603], ["Si", "1a", 0.8212, 0.8881, 0.4824], ["As", "1a", 0.3144, 0.3939, 0.889], ["As", "1a", 0.4284, 0.6604, 0.2974], ["As", "1a", 0.6249, 0.9789, 0.7437], ["As", "1a", 0.9144, 0.5305, 0.5597]], "relaxed_in": "r²SCAN", "starting_structure": "a calculated one from the Alexandria database"}, "values": {"refractive_index_at_long_wavelengths": 4.1, "electronic_permittivity": 16.8, "refractive_index_at_589_nm": 4.61, "refractive_index_at_589_nm_by_polarisation": {"at 30° from c": 4.28, "at 38° from a": 4.76, "at 11° from b": 4.86}, "birefringence_at_long_wavelengths": 0.257, "birefringence_at_589_nm": 0.577, "abbe_number": null, "onset_of_direct_absorption_at_1_per_μm_eV": 1.36, "onset_above_band_gap_eV": 0.46, "onset_of_direct_absorption_at_10_per_μm_eV": 1.66, "direct_absorption_at_589_nm_per_μm": 28, "efficiency_of_an_ideal_solar_cell_0.5_μm_thick_by_direct_absorption_percent": 19.3}, "ground_state": {"method": "r²SCAN", "program": "dft", "energy_above_hull_meV_per_atom": 77, "magnetic_order": "none"}, "notes_on_the_results": {"notes": ["Every transition is moved up by 0.40 eV, which makes the least direct gap 1.31 eV, as in HSE06. The band gap in HSE06 is 0.91 eV, and without phonons nothing is absorbed between the two.", "The transition across r²SCAN's least direct gap, at a point near k = (0.36, −0.09, 0.32), is allowed: its Kane energy 2|p|²/m is 1.08 eV, as a mean over polarisations.", "Some polarisation reaches 1 per μm at 1.32 eV, and at 1.48 eV all of them do, a spread of 0.17 eV. The first polarisation lies at 43° from b and the last at 14° from a, 83° apart.", "Up to 8 eV, the mean ε₂, smoothed by 0.1 eV, has a peak of 21 at 3.6 eV.", "Light of 589 nm lies above the direct gap, so the index there is the real part of a complex one, which we haven't tested and which can change fast with the wavelength. The mean index doesn't rise from 656 nm to 486, where it is 5.07 and 4.41, so it has no Abbe number.", "Sunlight (AM1.5G) offers 52.1 mA/cm² above the band gap of 0.91 eV, of which a film 500 nm thick on a mirror, with no reflection at its front, absorbs 34.4 by direct transitions. With only the radiative loss of a perfect absorber with that gap, a film's efficiency would be 19.3%. With so indirect a gap a real film also absorbs with a phonon's help, as silicon does, and could be far more efficient.", "The remaining notes are on the crystal's structure and ground state.", "At its size, the gap in r²SCAN is typically 20 to 40% too narrow, by our tests, and can be under half the real one."]}, "run_times": {"this_property": ["HSE06 single point with band energies (12 atoms, 75 k-points, bands at 14 k-points): 53 s on 16 vCPUs (AMD EPYC).", "r²SCAN single point with independent-particle optics (12 atoms, 144 k-points, 113 bands, k·p interpolation between the k-points): 39 s on 16 vCPUs (AMD EPYC).", "r²SCAN single point with independent-particle optics (12 atoms, 144 k-points, 1 k-point for the optics, 27 empty bands): 25 s on 16 vCPUs (AMD EPYC).", "Together these used 31 vCPU-minutes."]}}